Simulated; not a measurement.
{"formula": "Pd6Sn2P", "space_group": "P-62m", "property": "electric field gradients and quadrupole couplings", "method": {"name": "r²SCAN", "program": "dft", "known_error": "In our tests on 74 crystals, 83 quadrupole couplings of various elements lay typically 10% from the measured ones, and within 25% four times in five, though small ones can be far off."}, "notes": ["The gradients are for atoms at rest. Vzz is the tensor's principal value of largest size. A site's number counts its element's sites in the structure's order.", "Spin–orbit coupling is left out, which can move the gradients at and beside Sn. In our tests it moved some heavy elements' by next to nothing, and Bi's in Bi₂Se₃ by over half."], "caution": "Some of these results are doubtful; see the notes after them.", "structure": {"cell": {"a": 6.979, "c": 3.43}, "sites": [["Pd", "3f", 0.2453, 0, 0], ["Pd", "3g", 0.6153, 0, 0.5], ["Sn", "2c", "1/3", "2/3", 0], ["P", "1b", 0, 0, 0.5]], "relaxed_in": "r²SCAN", "starting_structure": "a calculated one from the Alexandria database"}, "values": {"sites": {"Pd1": {"Vzz_1e21_V_per_m2": null}, "Pd2": {"Vzz_1e21_V_per_m2": null}, "Sn": {"Vzz_1e21_V_per_m2": 10.4, "asymmetry": 0.0}, "P": {"Vzz_1e21_V_per_m2": -1.05, "asymmetry": 0.0, "Vzz_axis": "along c"}}}, "ground_state": {"method": "r²SCAN", "program": "dft", "energy_above_hull_meV_per_atom": 4, "magnetic_order": "none"}, "notes_on_the_results": {"notes": ["In 10²¹ V/m², Vzz comes out as −4.54 (asymmetry 0.27) at Pd1 and +1.82 (asymmetry 0.31) at Pd2. That isn't given as a value, since it's what is left of large parts that cancel, on which our codes have disagreed.", "By Löwdin's projections, P's p orbital along the axis of Vzz holds 1.17 electrons, and the two across it 1.19 each on average. These counts move charge from anions to cations, so they compare only between sites with like neighbours, and to about 0.03 electron. In our tests an imbalance of under 0.2 electron followed the gradient poorly.", "At Sn, a coarser mesh of k-points may change the gradient by up to a quarter, or by 0.04 × 10²¹ V/m² where it is small."]}, "run_times": {"this_property": ["r²SCAN single point with electric field gradients (9 atoms, 3,456 k-points): 19 s on 16 vCPUs (AMD EPYC).", "r²SCAN single point with electric field gradients (9 atoms, 1,539 k-points): 40 s on 4 vCPUs (AMD EPYC).", "r²SCAN single point (9 atoms, 686 k-points): 32 s on 4 vCPUs (AMD EPYC).", "Together these used 9.9 vCPU-minutes."]}}